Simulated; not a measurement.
{"formula": "Ag3Sc3ZrS8", "space_group": "R-3m", "property": "relaxed structure and formation energy", "method": {"name": "r²SCAN", "program": "dft", "known_error": "On compounds other than oxides and halides in our tests, it missed measured formation enthalpies by 0.06 eV per atom and volumes by 1.6% on average. Its competing phases and elements may have used one too. Put on one zero, their energies agreed within 0.13 meV per atom in nine of ten, but about one magnetic run in fifty ended in another state."}, "notes": ["A learned potential took the relaxation's first steps, and DFT finished it. No distortion of lower symmetry was looked for, except any that an order of spins or orbitals brings, so the crystal may be unstable against one.", "The hull is built from a list of measured and predicted phases of these elements, in the same method. Most of those were relaxed by a learned potential and then loosely by DFT, which in a few left the potential's cell as it was.", "In our tests the cohesive energies of 22 transition metals missed by 0.4 eV per atom on average, and a compound carries its elements' errors in proportion.", "A label such as S1 counts that element's sites, in the structure's order.", "Our list of phases has no other structure of this formula, so none was compared.", "r²SCAN puts Cu's and Ag's filled d levels too high, so such a compound's gap is typically 0.6 to 1.1 eV too narrow, and can close."], "values": {"formation_energy_eV_per_atom": -1.475, "energy_above_hull_meV_per_atom": 42, "cohesive_energy_eV_per_atom": 4.81, "band_gap_eV": 1.49, "gap_is_direct": false, "least_direct_gap_eV": 1.58, "density_g_per_cm3": 4.33, "volume_Å3_per_atom": 20.6, "magnetic_order": "none", "dimensions_of_bonding": 3, "is_polar": false, "nearest_neighbours_Å": {"Zr–S": 2.58, "Sc–S": 2.59, "Ag–S": 2.78}, "neighbours": {"Ag": "6 S at 2.78 Å [AgS₆ octahedron, angles 84 to 96°]", "Sc": "6 S (4 at 2.59 and 2 at 2.60 Å) [ScS₆ octahedron, angles 87 to 93°]", "Zr": "6 S at 2.58 Å [ZrS₆ octahedron]", "S1": "3 Sc at 2.60 Å and 3 Ag at 2.78 Å", "S2": "1 Zr at 2.58 Å, 2 Sc at 2.59 Å and 2 Ag at 2.78 Å"}, "shortest_distances_of_other_pairs_Å": {"Ag–Ag": 3.75, "Sc–Sc": 3.75, "Sc–Zr": 3.75, "Ag–Sc": 3.84, "Ag–Zr": 3.84}, "lowest_mixture_of_other_formulas": [{"formula": "AgScS2", "space_group": "R3m", "share_of_atoms": 0.533, "formation_energy_eV_per_atom": -1.428, "structure_is_from": "the Materials Project"}, {"formula": "AgScZrS4", "space_group": "Imma", "share_of_atoms": 0.467, "formation_energy_eV_per_atom": -1.62, "structure_is_from": "Alexandria"}], "energy_above_that_mixture_meV_per_atom": 42}, "structure": {"cell": {"a": 7.498, "c": 19.042}, "sites": [["Ag", "9d", 0.5, 0, 0.5], ["Sc", "9e", 0.5, 0, 0], ["Zr", "3a", 0, 0, 0], ["S", "6c", 0, 0, 0.2582], ["S", "18h", 0.1661, 0.8339, 0.0746]], "relaxed_in": "r²SCAN", "before_relaxation": {"source": "a calculated one from the Alexandria database", "space_group": "R-3m", "cell": {"a": 7.517, "c": 19.144}, "sites": [["Ag", "9d", 0.5, 0, 0.5], ["Sc", "9e", 0.5, 0, 0], ["Zr", "3a", 0, 0, 0], ["S", "6c", 0, 0, 0.2582], ["S", "18h", 0.1665, 0.8335, 0.0745]]}}, "notes_on_the_results": {"notes": ["Through its 6 S, Ag shares edges with 4 Ag, 4 Sc and 2 Zr, and corners with 6 Sc. Through its 6 S, Sc shares edges with 4 Ag, 4 Sc and 2 Zr, and corners with 6 Ag. Through its 6 S, Zr shares edges with 6 Ag and 6 Sc.", "The formation energy is relative to fcc Ag, hcp Sc (ferromagnetic in r²SCAN, unlike the real metal; the moments lower that metal by about 40 meV per Sc atom), ω-Zr (lower in r²SCAN than its usual form) and orthorhombic S₈.", "No moments survive from a start with parallel spins.", "The band gap is indirect, from the zone-boundary point k = (0.5, 0, 0.5) to Γ. The least direct gap lies at the zone-boundary point k = (0, 0, 1.5). Here k is in the reciprocal axes of the conventional cell."]}, "run_times": {"relaxation_and_ground_state": ["The learned potential PET-MAD, first guess at the structure, which DFT may not use (15 atoms): 16 s on 4 vCPUs (AMD EPYC).", "r²SCAN single point, 2 runs (15 atoms): 11 s (3×3×3 k-mesh, spin-polarised) and 15 s (5×5×5 k-mesh) on 4 vCPUs (AMD EPYC).", "r²SCAN relaxation (15 atoms, 3×3×3 k-mesh, 4 steps): 13 s on 4 vCPUs (AMD EPYC).", "r²SCAN single point with band energies, 2 runs (15 atoms, 3×3×3 k-mesh): 10 s (bands at 12 k-points) and 18 s (bands at 33 k-points) on 4 vCPUs (AMD EPYC).", "Together these used 5.5 vCPU-minutes."]}}